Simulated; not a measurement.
{"material": "amorphous SiO₂/largely crystalline HfO₂ with an oxide layer of 75% Sr and 25% Al", "family": "dipole layers between amorphous silica and largely crystalline hafnia", "design": {"dopant": "Al", "codopant": "Sr", "share": 75}, "added_cations_1e14_per_cm2": {"Al": 1.81, "Sr": 5.44}, "method": "Learned potentials made this structure. NEP89 quenched the two films, and PET-MAD relaxed them, and then, with every mass set to 25 u, melted the middle of the stack at 5000 K, held it at 3200 K for 4.5 ps, cooled it to 1400 K in 9 ps and then to 100 K, and relaxed it. r²SCAN at 500 eV (PAW, Γ point, dipole correction) then relaxed it for up to 12 steps, towards 0.12 eV/Å. Atoms tagged 0 stayed where the potentials put them, and those tagged 2 moved as one body. The undoped stacks' and crystalline oxides' values were calculated beforehand in the DFT code, with the same PAW files. A threshold shift is the vacuum step of a blank, which is the same stack with a layer of HfO₂, less this stack's.", "check_against_measurements": "This method missed its check: for six elements, differences between mean shifts were 0.32 V off, where 0.25 was allowed and predicting no change gives 0.44. That supports a large change's direction, and not its size. The other quantities are unchecked. Measured with Al alone, in other stacks: +40 mV for each 10¹⁴/cm² (Suarez-Segovia et al., IEEE Electron Device Letters), and +0.12 V for 0.56 nm of its oxide (Zheng et al., IEEE Transactions on Electron Devices, 2022). Measured with Sr alone, in other stacks: the most negative of five caps of unknown dose (Kirsch et al., Applied Physics Letters, 2008), whose shifts were 0.25 to 0.6 V in size (Sivasubramani et al., VLSI Symposium 2007).", "limits": "There is no silicon channel, gate metal or fixed charge, and the layer was put at the interface by hand. The potentials have no explicit long-range electrostatics. PET-MAD's energies favour large dipoles more than r²SCAN's do, so it probably exaggerates differences between layers. The slab's free faces can set its gap. The melt's height is fixed by an assumed volume for each oxide, which the added thickness mostly repeats.", "note": "This is one small glass. Its step scatters from glass to glass by 0.6 to 1.2 V, depending on the layer, so only the mean of many is a prediction. A state's shares are as the DFT code divides it among the atoms, and another division would give other shares.", "zero_of_the_shifts": "The blank only adds HfO₂ to HfO₂, which should shift nothing, yet its vacuum step lies 0.26 ± 0.05 V from that of the stack with no layer, for an unknown cause. So the zero of these shifts is unsure by about that much, and those from the blank were mostly more negative than the measured ones.", "threshold_shift_of_all_cells_V": {"mean": -0.864, "standard_error": 0.083, "cells": 128, "mean_from_the_stack_with_no_layer": -0.599}, "r2SCAN": {"vacuum_step_hafnia_less_silica_eV": -1.665, "slab_gap_eV": 3.775, "highest_filled_state_shares": {"O": 0.95, "Si": 0.04, "Hf": 0.0, "Sr": 0.01, "Al": 0.0}, "lowest_empty_state_shares": {"O": 0.39, "Si": 0.0, "Hf": 0.61, "Sr": 0.0, "Al": 0.0}, "threshold_shift_V": -0.037, "largest_force_left_eV_per_angstrom": 0.977, "dopants": {"Al": {"effective_coordination_number": 4.35, "oxygen_bond_angstrom": 1.821, "share_of_its_oxygens_on_Si": 0.5, "share_of_its_oxygens_on_Hf": 0.5}, "Sr": {"effective_coordination_number": 5.48, "oxygen_bond_angstrom": 2.548, "share_of_its_oxygens_on_Si": 0.71, "share_of_its_oxygens_on_Hf": 0.43}}, "Si_O_Si_bridges": 39, "oxygens_on_one_Si": 18, "O_O_bonds": 0}, "structure_from_the_learned_potentials": {"cell_angstrom": [10.5, 10.5, 29.0], "elements": "O O O O O Si Si Si Si O Si Si O O O O O O O O Si Si O O Si Si O O O O Si O O Si Si O O Si O O Si Si Si Si O Si O O O O O O Si Si O O O Si O O O O O Si O O O O O Si O O Hf O Hf Hf Hf Hf O O O O O O O O O O O Hf O O O O O O O O O O O O O O Hf Hf Hf O O O O O Hf Hf Hf O O O O O Hf Hf Hf Hf Hf Hf O Hf O Hf Hf O O O O O Hf Hf O O Hf O O O Sr O Al Al O O O O Sr O O Sr Sr Sr O O Sr", "tags": "01101001111001001110010101100011110000111111101110000111000000000011100122111121112121122122212112121221121221212121121212212222112211112122211211111111111111111", "positions_angstrom": [[1.5, 6.109, 8.734], [0.481, 1.732, 11.916], [0.81, 9.771, 10.968], [9.453, 1.032, 5.407], [2.594, 10.18, 12.881], [4.208, 8.184, 6.412], [9.647, 2.476, 6.202], [1.309, 6.274, 12.799], [2.189, 9.212, 11.705], [5.591, 10.491, 11.387], [8.225, 4.827, 9.512], [3.072, 6.487, 8.601], [7.533, 4.379, 8.103], [0.024, 5.462, 12.135], [8.498, 3.562, 5.789], [2.8, 2.696, 7.726], [1.911, 1.381, 9.849], [2.707, 5.371, 12.534], [6.7, 3.49, 16.133], [9.347, 2.106, 7.765], [7.524, 4.675, 6.517], [9.209, 4.483, 12.232], [7.769, 8.031, 7.846], [6.599, 7.55, 12.399], [6.704, 9.218, 7.876], [10.49, 6.61, 9.032], [1.127, 6.357, 14.4], [3.265, 4.152, 5.642], [8.193, 6.123, 6.133], [9.105, 8.671, 5.606], [3.791, 5.116, 11.245], [2.167, 2.858, 14.929], [9.51, 0.64, 9.881], [5.937, 0.046, 13.004], [9.963, 10.041, 5.919], [0.976, 9.902, 5.399], [5.645, 8.907, 6.691], [2.952, 1.328, 8.591], [7.532, 10.387, 13.325], [7.838, 5.354, 12.692], [8.056, 2.698, 16.499], [2.995, 2.246, 16.182], [0.55, 0.845, 10.624], [6.703, 6.071, 11.752], [1.719, 7.694, 12.113], [2.338, 2.895, 6.17], [9.244, 3.387, 13.358], [3.649, 6.334, 10.15], [7.235, 5.98, 10.209], [3.351, 7.867, 7.765], [0.69, 3.065, 6.037], [9.98, 10.101, 7.541], [4.397, 5.188, 6.28], [4.769, 10.046, 10.031], [5.89, 9.118, 9.291], [3.69, 3.608, 10.846], [5.934, 4.643, 6.077], [2.359, 10.478, 6.014], [3.961, 5.355, 7.848], [3.424, 9.337, 5.592], [2.252, 0.192, 7.646], [2.692, 1.472, 5.42], [4.458, 0.77, 8.855], [8.807, 7.499, 6.739], [10.143, 7.243, 7.602], [4.354, 6.725, 5.665], [10.017, 7.512, 10.22], [9.692, 5.205, 9.035], [8.584, 3.86, 10.8], [9.003, 0.622, 8.322], [7.481, 0.161, 7.893], [3.405, 9.306, 10.517], [3.956, 5.075, 23.172], [5.106, 3.324, 23.597], [8.171, 8.365, 19.373], [5.609, 3.285, 18.008], [8.171, 9.958, 15.529], [0.027, 10.08, 17.8], [10.356, 3.334, 23.601], [1.71, 10.472, 19.697], [4.678, 1.439, 18.452], [1.518, 3.271, 19.901], [2.664, 3.332, 23.548], [5.268, 9.295, 13.972], [5.427, 5.075, 21.783], [8.375, 1.609, 15.368], [6.575, 8.289, 18.11], [5.426, 8.577, 21.78], [10.353, 10.333, 23.596], [5.599, 10.127, 18.246], [7.911, 10.331, 23.546], [7.953, 8.581, 21.589], [5.427, 1.578, 21.778], [7.779, 8.11, 14.952], [2.662, 10.328, 23.543], [9.075, 6.61, 18.809], [3.972, 3.672, 19.287], [2.706, 1.584, 21.588], [6.903, 10.433, 19.797], [2.704, 8.582, 21.584], [10.021, 1.5, 18.184], [5.103, 10.327, 23.593], [5.101, 6.825, 23.596], [4.213, 9.502, 19.437], [5.324, 7.026, 17.276], [1.292, 10.333, 22.07], [2.93, 1.729, 19.446], [7.955, 5.079, 21.591], [10.352, 6.83, 23.597], [5.287, 5.315, 12.009], [7.91, 6.834, 23.546], [9.324, 3.717, 16.734], [6.545, 3.328, 22.071], [8.459, 1.473, 19.575], [1.295, 3.334, 22.072], [10.199, 10.232, 15.78], [6.875, 6.837, 20.099], [7.956, 1.583, 21.59], [8.83, 9.049, 17.43], [7.913, 3.331, 23.548], [2.627, 5.178, 19.356], [3.954, 8.576, 23.169], [9.204, 8.58, 23.174], [7.811, 5.148, 19.496], [6.541, 6.827, 22.072], [9.208, 5.08, 23.175], [2.66, 6.832, 23.539], [3.959, 1.577, 23.172], [1.592, 6.823, 20.026], [0.238, 3.378, 18.173], [6.543, 10.329, 22.071], [0.176, 8.582, 21.784], [6.308, 10.483, 16.268], [6.708, 3.328, 19.907], [1.282, 8.536, 17.788], [3.709, 6.685, 18.453], [9.208, 1.582, 23.175], [2.538, 8.519, 19.353], [0.178, 1.586, 21.785], [2.705, 5.077, 21.586], [1.29, 6.831, 22.068], [9.27, 3.551, 19.529], [6.283, 5.271, 18.043], [0.176, 5.081, 21.782], [3.018, 2.007, 12.468], [3.539, 0.784, 15.832], [4.706, 10.064, 15.513], [6.264, 7.741, 14.16], [4.437, 8.844, 16.781], [4.095, 3.403, 16.557], [5.27, 1.39, 13.547], [2.019, 2.072, 17.564], [6.873, 3.143, 13.745], [1.395, 5.002, 17.755], [5.335, 6.667, 15.268], [0.1, 1.674, 14.24], [3.134, 5.193, 15.07], [8.666, 8.96, 11.269], [7.435, 1.954, 17.872], [9.409, 10.076, 19.634], [10.306, 6.827, 16.557]]}, "structure_after_r2SCAN": {"cell_angstrom": [10.5, 10.5, 29.0], "elements": "O O O O O Si Si Si Si O Si Si O O O O O O O O Si Si O O Si Si O O O O Si O O Si Si O O Si O O Si Si Si Si O Si O O O O O O Si Si O O O Si O O O O O Si O O O O O Si O O Hf O Hf Hf Hf Hf O O O O O O O O O O O Hf O O O O O O O O O O O O O O Hf Hf Hf O O O O O Hf Hf Hf O O O O O Hf Hf Hf Hf Hf Hf O Hf O Hf Hf O O O O O Hf Hf O O Hf O O O Sr O Al Al O O O O Sr O O Sr Sr Sr O O Sr", "tags": "01101001111001001110010101100011110000111111101110000111000000000011100122111121112121122122212112121221121221212121121212212222112211112122211211111111111111111", "positions_angstrom": [[1.5, 6.109, 8.734], [0.41, 2.065, 11.804], [0.915, 10.038, 11.209], [9.453, 1.032, 5.407], [2.839, 10.282, 13.004], [4.208, 8.184, 6.412], [9.647, 2.476, 6.202], [1.381, 6.449, 12.628], [2.337, 9.405, 11.788], [5.661, 10.861, 11.142], [8.135, 4.999, 9.458], [3.072, 6.487, 8.601], [7.533, 4.379, 8.103], [0.25, 5.491, 11.894], [8.498, 3.562, 5.789], [2.8, 2.696, 7.726], [1.959, 1.463, 9.874], [2.871, 5.672, 12.576], [6.438, 4.028, 15.557], [9.347, 2.106, 7.765], [7.524, 4.675, 6.517], [9.206, 4.96, 12.085], [7.769, 8.031, 7.846], [6.631, 8.101, 12.009], [6.704, 9.218, 7.876], [10.514, 6.685, 9.047], [0.933, 6.662, 14.154], [3.265, 4.152, 5.642], [8.193, 6.123, 6.133], [9.105, 8.671, 5.606], [4.019, 5.372, 11.384], [2.036, 3.408, 14.557], [9.578, 0.67, 9.866], [6.04, 0.301, 12.706], [9.963, 10.041, 5.919], [0.976, 9.902, 5.399], [5.645, 8.907, 6.691], [2.952, 1.328, 8.591], [7.635, 10.849, 12.976], [8.235, 6.292, 12.248], [7.802, 3.296, 15.972], [2.82, 2.755, 15.801], [0.536, 1.017, 10.626], [6.827, 6.617, 11.442], [1.8, 7.889, 12.017], [2.338, 2.895, 6.17], [8.918, 4.082, 13.353], [3.701, 6.373, 10.135], [7.12, 6.228, 9.905], [3.351, 7.867, 7.765], [0.69, 3.065, 6.037], [9.98, 10.101, 7.541], [4.397, 5.188, 6.28], [4.821, 10.11, 9.976], [5.846, 9.094, 9.256], [4.12, 3.824, 11.262], [5.934, 4.643, 6.077], [2.359, 10.478, 6.014], [3.961, 5.355, 7.848], [3.424, 9.337, 5.592], [2.252, 0.192, 7.646], [2.692, 1.472, 5.42], [4.458, 0.77, 8.855], [8.807, 7.499, 6.739], [10.143, 7.243, 7.602], [4.354, 6.725, 5.665], [10.166, 7.662, 10.22], [9.653, 5.312, 9.125], [8.35, 4.154, 10.861], [9.003, 0.622, 8.322], [7.481, 0.161, 7.893], [3.478, 9.423, 10.571], [3.782, 5.688, 22.68], [4.932, 3.937, 23.104], [8.015, 8.989, 18.896], [5.446, 3.862, 17.576], [8.113, 10.506, 15.154], [-0.048, 10.695, 17.365], [10.182, 3.946, 23.108], [1.617, 11.038, 19.197], [4.488, 1.957, 18.123], [1.296, 3.904, 19.416], [2.49, 3.944, 23.055], [5.426, 9.562, 13.619], [5.253, 5.688, 21.29], [8.174, 2.11, 14.974], [6.525, 8.905, 17.547], [5.252, 9.19, 21.288], [10.179, 10.946, 23.103], [5.414, 10.695, 17.663], [7.737, 10.944, 23.054], [7.779, 9.194, 21.096], [5.253, 2.191, 21.285], [8.024, 8.567, 14.433], [2.487, 10.941, 23.051], [8.903, 7.201, 18.354], [3.78, 4.246, 18.857], [2.531, 2.196, 21.096], [6.73, 11.015, 19.264], [2.53, 9.195, 21.091], [9.801, 2.101, 17.69], [4.929, 10.94, 23.101], [4.927, 7.438, 23.103], [4.188, 9.664, 18.784], [5.188, 7.665, 16.844], [1.118, 10.946, 21.578], [2.742, 2.398, 18.991], [7.78, 5.692, 21.099], [10.178, 7.443, 23.104], [5.533, 5.78, 11.996], [7.736, 7.447, 23.054], [9.074, 4.301, 16.267], [6.371, 3.94, 21.578], [8.247, 2.057, 19.08], [1.121, 3.947, 21.58], [10.13, 10.864, 15.353], [6.672, 7.463, 19.591], [7.782, 2.196, 21.097], [8.776, 9.633, 16.988], [7.739, 3.944, 23.055], [2.411, 5.756, 18.853], [3.78, 9.189, 22.677], [9.03, 9.193, 22.682], [7.62, 5.764, 19.014], [6.367, 7.44, 21.579], [9.033, 5.693, 22.683], [2.486, 7.445, 23.047], [3.785, 2.19, 22.679], [1.426, 7.401, 19.528], [-0.013, 3.966, 17.699], [6.368, 10.942, 21.578], [0.002, 9.195, 21.292], [6.22, 10.993, 15.786], [6.526, 3.916, 19.452], [1.138, 9.102, 17.281], [3.468, 7.094, 17.774], [9.034, 2.195, 22.683], [2.354, 9.088, 18.858], [0.003, 2.199, 21.292], [2.531, 5.69, 21.094], [1.116, 7.444, 21.575], [9.064, 4.156, 19.065], [6.124, 5.802, 17.587], [0.002, 5.694, 21.29], [2.926, 2.201, 12.446], [3.413, 1.318, 15.466], [4.589, 10.668, 14.833], [6.411, 8.104, 13.837], [4.348, 9.397, 16.159], [3.906, 3.891, 16.22], [5.188, 1.469, 13.458], [1.792, 2.591, 17.127], [6.505, 3.524, 13.105], [1.209, 5.525, 17.226], [5.472, 7.109, 14.952], [-0.116, 2.421, 14.053], [2.932, 5.824, 15.163], [9.174, 8.899, 11.828], [7.212, 2.596, 17.39], [9.275, 10.694, 19.18], [9.981, 7.418, 16.063]]}, "run_times": ["melt and quench of 2 cells with the learned potential PET-MAD, 64 runs (161 atoms): 2,512 to 5,317 s each on 4 vCPUs (AMD EPYC, Intel Xeon).", "r²SCAN relaxation, 128 runs (161 atoms): 124 to 1,238 s each on 16 vCPUs (AMD EPYC, Intel Xeon).", "HSE06 single point, 4 runs (161 atoms): 548 to 778 s each on 16 vCPUs (AMD EPYC, Intel Xeon)."]}